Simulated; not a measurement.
{"formula": "NdMgNi4H7", "space_group": "F-43m", "property": "magnetic moments under pressure", "method": {"name": "r²SCAN, from cells of slightly less and more volume with the shape and atoms relaxed, at 0 K", "program": "our DFT code", "known_error": "In our tests of r²SCAN on three strongly magnetic metals, the net moment's fall with pressure was within 12% of the measured one in two of them, but three times too small in YFe₂, and in 29 crystals whose d ln m/d ln V was 1 or more, another meta-GGA found no magnetic order in half, and typically differed by a factor of two in the rest; none of those tests used our PAW files with 4f in the core."}, "notes": ["The remaining notes are on the crystal's structure and ground state.", "Nd is calculated as trivalent, with its 4f electrons held in the core, so their moment and levels are left out. Its PAW file is pslibrary's, regenerated with an added f projector that was set by agreement with VASP."], "caution": "The crystal's structure or ground state is in some doubt; see the notes after the results.", "values": {"log_moment_slope_with_log_volume": 2.46, "hydrostatic_bulk_modulus_GPa": 116}, "structure": {"cell": {"a": 7.633}, "sites": [["Nd", "4a", 0, 0, 0], ["Mg", "4c", 0.25, 0.25, 0.25], ["Ni", "16e", 0.6227, 0.6227, 0.6227], ["H", "4b", 0.5, 0.5, 0.5], ["H", "24g", 0.5106, 0.25, 0.25]], "relaxed_in": "r²SCAN", "starting_structure": "a calculated one from the Materials Project"}, "ground_state": {"method": "r²SCAN", "program": "our DFT code", "energy_above_hull_meV_per_atom": 100, "magnetic_order_without_4f_moments": "antiferromagnetic", "kind_of_order_is_decided_in_this_method": false}, "notes_on_the_results": {"notes": ["With 2% less and more volume (steps of 0.02 in ln V), and the shape and atoms relaxed, in the same magnetic order, the pressure changes by +2.42 and −2.23 GPa, which is a bulk modulus of 116 GPa.", "The integral of the spin density's size, which is 0.11 μB per atom, changes by −5.00% when squeezed and by +4.85% when stretched, so d ln m/d ln V is 2.46.", "The remaining notes are on the crystal's structure and ground state.", "The magnetic order is undecided, since the lowest states are too close to rank with confidence. DFT often gives a metal weak moments, outside its 4f shells, that the real one lacks, so this one's may not be real. In the real crystal, ordered 4f spins can induce such weak moments, and set their order.", "In its magnetic order, a distortion strains the crystal by up to 0.3% and shifts atoms by up to 0.03 Å, which is averaged out in the structure that is given."]}, "run_times": {"this_property": ["Our DFT code, r²SCAN relaxation in a fixed cell, 5 runs (26 atoms, 500 k-points, spin-polarised): from 32 s (1 step) to 64 s (4 steps) on 16 vCPUs (AMD EPYC), summing to 4.0 min."]}}